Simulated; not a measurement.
{"step": "HCl* → Cl* + H*", "face": "NiAl(100)", "about": "Part of a network of reactions for the thermal atomic layer deposition of NiAl on itself. The slab was cut from the crystal at rev-vdW-DF2's lattice (a = 2.881 Å), and is 8.6 Å thick, with its lowest 57% of atoms held and Al outermost. In rev-vdW-DF2 its surface energy is 26% above that of the lowest face that was tried, (110), at chemical potentials midway between those of the film's equilibria with its two neighbouring solids. In rev-vdW-DF2's tests of this slab with Cl, CO and an adatom, a finer k-mesh than the energies' moved an energy of adsorption by up to 0.02 eV (1.4%), a wider cell (where the site was the same) by 0.007 eV (0.4%), and more held layers by 0.03 eV (1.9%), where the percentages are of those energies' mean size.", "method": "Plane-wave PAW DFT in our DFT code. rev-vdW-DF2 made the structures and vibrations, from starts that learned potentials proposed, and r²SCAN+rVV10, optB88-vdW and RPBE are single points on those structures. optB88-vdW is close kin to rev-vdW-DF2, so their agreement shows little, and RPBE has no dispersion, so it binds large fragments too weakly. A star marks what is adsorbed. Each fragment is alone in its cell on a clean face, where a film that grows is crowded and rough. Energies are electronic, with no zero-point energy unless they say so. The slab is Al48Ni36, with its lowest 48 atoms held, in a cell of 1.00 nm² by 27.5 Å, with a dipole correction. Its k-mesh is 2×2 shifted for structures and 3×3 shifted for energies, which are extrapolated from a Gaussian smearing of 0.2 eV. Each energy had a search for lower electronic states. rev-vdW-DF2's also tested for a magnet, and the other methods have spin only where it found one. Wavenumbers are with the slab held still, so by the reduced mass the stretch of a bond to one of its atoms is too low, by up to about half where that atom is much the lighter. Reactants and products are each at their lowest found, and apart, from runs that aren't among those timed here. Free molecules and solids were relaxed in rev-vdW-DF2 too, in cells and meshes of their own, and each method has one cutoff for them and the slab. Atoms count as bonded within 1.22 times the sum of their covalent radii plus 0.1 Å, and hollows of different stacking aren't told apart.", "search": "The learned potential PET-MAD began 18 scans and 40 guesses with the bonds half made, and refined the lowest, which it also tried at 24 other places. Another learned potential climbed from 32 copies of the lowest tops. DFT tried 3 of the lowest paths, and a lower one may exist. Moves between sites and conformers are taken to be faster than the step. One calculator jumped between all these structures, which is the likely cause of any warning on its trajectory's energy.", "known_errors": ["Against 15 barriers of small molecules on Ru, Rh, Ir and NiAl, derived from measurements (three are those of functionals that match molecular beams, one of them RPBE), the mean absolute error was 0.41 eV (46% of the mean size) in rev-vdW-DF2, 0.50 (55%) in r²SCAN+rVV10, 0.35 (39%) in optB88-vdW and 0.16 (18%) in RPBE. On average rev-vdW-DF2 put the 7 from the gas 0.56 eV (77%) too low, the 5 splittings on the surface 0.29 eV (31%) too low and the 3 recombinations 0.28 eV (22%) too high. In rev-vdW-DF2, 29 differences between them of over 0.2 eV (0.87 on average) were 58% off, and 86% had the right sign. So rev-vdW-DF2 missed our pass mark (0.2 eV and 25%, with differences under 50% off and 85% right in sign). RPBE met it. Trends between faces are barely tested. No measured case had a halogen, a precursor or a large ligand, or was on Mo or a silicide.", "A random 162 steps were searched again on PET-MAD alone, about three times as hard and from another seed. In rev-vdW-DF2 its top was over 0.1 eV lower (about 14% of a typical barrier) in 24, and that much higher in 11. Only 10 of the lower ones were converged saddles that lead to the products, and those were at most 0.5 eV lower.", "As a test of the program alone, VASP made r²SCAN+rVV10 single points on the same structures for 1099 steps of smaller fragments without spin. Its barriers differed from our DFT code's by a mean 0.004 eV (0.6% of their mean size), and by at most 0.03."], "outcome": "On the lowest proposed path DFT found no saddle, and its start relaxed straight to the products. The top is no stationary point: DFT relaxed it with its reacting coordinates held where PET-MAD's path was highest, and with springs on any other bond within the adsorbate that was about to part.", "in_rev-vdW-DF2": {"apart": {"Cl*": "Cl to 2 Al", "H*": "H to 1 Al"}, "along_the_path": {"top": {"eV_against_the_top_on_the_structures_mesh": 0.0, "parting_Cl1–H2_Å": 1.4, "bonded": "Cl to 1 Al"}, "after": {"eV_against_the_top_on_the_structures_mesh": -1.78, "parting_Cl1–H2_Å": 3.28, "bonded": "Cl to 1 Al; H to 2 Al"}}, "at_the_top": {"bonds_to_the_slab_Å": {"Cl1–Al(s)": [2.39]}, "own_bonds_Å": {"Cl1–H2": 1.4}, "bader_charge_e": -0.49, "bader_charges_e": {"Cl1": -0.55, "H2": 0.06}, "work_function_eV": {"clean": 4.22, "with_it": 4.26}, "largest_move_of_a_slab_atom_Å": 0.15, "wavenumbers_cm-1": "232i 160i 80 113 303 1239", "structure_Å": "Cl1 0.00 0.00 2.35; H2 -0.71 -1.10 1.85; Al(s) 0.22 0.34 -0.01"}}, "notes": ["HCl* has no energy, as it relaxed to Cl* + H*.", "No barrier was sought between the gas and its adsorbed state."], "run_times": ["a search for a fragment's poses with the learned potential PET-MAD (86 atoms): 183 s on 16 vCPUs (Intel Xeon).", "a search for a step's saddles with the learned potential PET-MAD (86 atoms): 1,643 s on 16 vCPUs (Intel Xeon).", "rev-vdW-DF2 search for a saddle and its ends in our DFT code, with the learned potential PET-MAD choosing the steps (86 atoms): 861 s on 16 vCPUs (AMD EPYC).", "rev-vdW-DF2 relaxation of a slab in our DFT code (84 atoms): 53 s on 16 vCPUs (Intel Xeon).", "rev-vdW-DF2 single point on a slab in our DFT code, with a search for lower electronic states, 3 runs (84 to 86 atoms): 37 to 493 s each on 16 vCPUs (AMD EPYC, Intel Xeon).", "r²SCAN+rVV10 single point on a slab in our DFT code, with a search for lower electronic states, 2 runs (84 to 86 atoms): 130 to 229 s each on 16 vCPUs (AMD EPYC, Intel Xeon).", "optB88-vdW single point on a slab in our DFT code, with a search for lower electronic states, 2 runs (84 to 86 atoms): 73 to 138 s each on 16 vCPUs (Intel Xeon).", "RPBE single point on a slab in our DFT code, with a search for lower electronic states, 2 runs (84 to 86 atoms): 44 to 58 s each on 16 vCPUs (AMD EPYC, Intel Xeon).", "searches for saddles and their ends with a learned potential, and not DFT (86 atoms): 17 s on one shared H100.", "rev-vdW-DF2 force constants of an adsorbate by finite differences in our DFT code (86 atoms): 225 s on 16 vCPUs (Intel Xeon)."]}